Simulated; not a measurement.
{"formula": "Rb3Bi2NpTe6", "space_group": "C2/m", "property": "relaxed structure and formation energy", "method": {"name": "r²SCAN+rVV10", "program": "dft", "known_error": "On compounds of Pa to Cm in our tests, with or without rVV10, it missed over 50 measured formation enthalpies by 0.07 to 0.08 eV per atom and 147 volumes by 2.2% on average."}, "notes": ["A learned potential took the relaxation's first steps, and DFT finished it. No distortion of lower symmetry was looked for, except any that an order of spins or orbitals brings, so the crystal may be unstable against one.", "The values with spin–orbit coupling rest on a further run, with no atom moved and the spins started along c. All the others leave it out. With Pa to Cm we haven't tested the coupling's effect on the formation energy against measurement, and it can differ much between functionals and between programs.", "The hull is built from a list of measured and predicted phases of these elements, in the same method. Most of those were relaxed by a learned potential and then loosely by DFT, which in a few left the potential's cell as it was.", "In our tests the cohesive energies of Th to Cm missed by up to 1 eV per atom.", "Without spin–orbit coupling, which lowers free atoms of Tl, Pb, Bi and Po, the cohesive energy is too high.", "A label such as Rb1 counts that element's sites, in the structure's order.", "The formation energy is relative to bcc Rb, rhombohedral Bi, α-Np and trigonal Te.", "Our list of phases has no other structure of this formula, so none was compared.", "A partly filled 5f shell has several states in r²SCAN, and a calculation can end in one that is up to 0.1 eV per atom above the lowest, with another gap and another ranking of the magnetic orders.", "The moments on neptunium are the spins alone, without the orbital moment, which opposes the spin and is usually as large or larger. The real moments on neptunium, and their order, may be quite different, or they may vanish.", "Neptunium has no stable isotope, so this crystal is radioactive.", "Its gap is called direct or indirect in the zone of the magnetic cell, which is twice as large as the crystal's primitive cell and folds its bands.", "Its band edges weren't searched for again with spin–orbit coupling, so its gap with that may be too wide. Its two gaps alone don't show whether spin–orbit coupling has inverted the bands.", "With moments on an open 5f shell, the gap in r²SCAN+rVV10 was typically one to two thirds of HSE06's in our tests, both without spin–orbit coupling, which may narrow them.", "With spin–orbit coupling a gap in r²SCAN+rVV10 is usually too narrow, unless the bands are inverted, so it needn't be nearer the real one than the gap without.", "r²SCAN+rVV10 can choose the wrong magnetic order, or give one to a crystal that really has none."], "caution": "Some of these results are doubtful; see the notes after them.", "values": {"formation_energy_eV_per_atom": -0.958, "energy_above_hull_meV_per_atom": 4, "cohesive_energy_eV_per_atom": 3.25, "band_gap_eV": 1.44, "gap_is_direct": false, "least_direct_gap_eV": 1.48, "density_g_per_cm3": 6.03, "volume_Å3_per_atom": 38.48, "magnetic_order": "antiferromagnetic", "kind_of_order_is_decided_in_this_method": false, "net_moment_μB_per_formula_unit": 0.0, "formation_energy_with_spin_orbit_eV_per_atom": -0.895, "band_gap_with_spin_orbit_eV": 0.62, "dimensions_of_bonding": 3, "is_polar": false, "nearest_neighbours_Å": {"Bi–Te": 3.16, "Np–Te": 3.18, "Rb–Te": 3.62}, "neighbours": {"Rb1": "6 Te (2 at 3.62 and 4 at 3.64 Å) [RbTe₆ octahedron, angles 78 to 102°]", "Rb2": "6 Te (2 at 3.62 and 4 at 3.64 Å) [RbTe₆ octahedron, angles 78 to 102°]", "Bi": "6 Te at 3.16 Å [BiTe₆ octahedron]", "Np": "6 Te at 3.18 Å [NpTe₆ octahedron]", "Te1": "2 Bi at 3.16 Å, 1 Np at 3.18 Å and 3 Rb (1 at 3.62 and 2 at 3.64 Å)", "Te2": "2 Bi at 3.16 Å, 1 Np at 3.18 Å and 3 Rb (1 at 3.62 and 2 at 3.64 Å)"}, "lowest_mixture_of_other_formulas": [{"formula": "RbBiTe2", "space_group": "R-3m", "share_of_atoms": 0.667, "formation_energy_eV_per_atom": -0.727, "structure_is_by_analogy": true}, {"formula": "RbNpTe2", "space_group": "R-3m", "share_of_atoms": 0.333, "formation_energy_eV_per_atom": -1.432, "structure_is_from": "Alexandria"}], "energy_above_that_mixture_meV_per_atom": 4}, "structure": {"cell": {"a": 7.931, "b": 13.737, "c": 8.879, "beta": 107.33}, "sites": [["Rb", "2a", 0, 0, 0], ["Rb", "4g", 0, 0.3337, 0], ["Bi", "4h", 0, 0.1667, 0.5], ["Np", "2d", 0, 0.5, 0.5], ["Te", "4i", 0.2333, 0, 0.706], ["Te", "8j", 0.2364, 0.3323, 0.7062]], "relaxed_in": "r²SCAN+rVV10", "before_relaxation": {"source": "a calculated one from the Alexandria database", "space_group": "C2/m", "cell": {"a": 8.022, "b": 13.894, "c": 8.989, "beta": 107.3}, "sites": [["Rb", "2a", 0, 0, 0], ["Rb", "4g", 0, 0.3322, 0], ["Bi", "4h", 0, 0.1664, 0.5], ["Np", "2d", 0, 0.5, 0.5], ["Te", "4i", 0.2354, 0, 0.7028], ["Te", "8j", 0.2334, 0.3339, 0.7022]]}}, "notes_on_the_results": {"notes": ["Through its 6 Te, Bi shares edges with 3 Bi and 3 Np. Through its 6 Te, Np shares edges with 6 Bi. That count leaves out Rb.", "The magnetic order is undecided, since the lowest states are too close to rank with confidence. The spins lie 7.9 Å or more apart and hardly couple, so they would be paramagnetic at all but the lowest temperatures.", "The gap depends on the order: in r²SCAN+rVV10 and on the same k-points, another state, with a net moment of 4.0 μB per formula unit, has a gap that is 0.05 eV narrower."]}, "run_times": {"relaxation_and_ground_state": ["The learned potential PET-OMat, first guess at the structure, which DFT may not use (12 atoms): 10 s on 4 vCPUs (AMD EPYC).", "r²SCAN+rVV10 single point, 5 runs (12 atoms, spin-polarised): from 92 s to 2.3 min (both of those: 24 k-points, light settings) on 4 vCPUs (Intel Xeon), summing to 9.8 min.", "r²SCAN+rVV10 single point, 7 runs (spin-polarised, light settings): from 24 s (12 atoms, 36 k-points) to 59 s (24 atoms, 18 k-points) on 16 vCPUs (Intel Xeon), summing to 4.3 min.", "r²SCAN+rVV10 relaxation, 4 runs (spin-polarised): from 53 s (12 atoms, 100 k-points, 2 steps) to 6.5 min (24 atoms, 64 k-points, 2 steps) on 16 vCPUs, summing to 11 min.", "r²SCAN+rVV10 single point with band energies, 4 runs (24 atoms, spin-polarised): from 85 s (8 k-points, bands at 13 k-points) to 4.8 min (64 k-points, bands at 15 k-points) on 16 vCPUs, summing to 13 min.", "r²SCAN+rVV10+SOC single point with band energies (24 atoms, 8 k-points, bands at 13 k-points): 25 min on 16 vCPUs (Intel Xeon).", "Together these used 15 vCPU-hours."]}}